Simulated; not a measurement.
{"formula": "Pt6ZnGa", "space_group": "P4/mmm", "property": "orbital make-up of the electronic states", "method": {"name": "r²SCAN, with Löwdin's projections of the states", "program": "our DFT code", "known_error": "In our tests on 61 crystals, our DFT code and VASP agreed within 0.05 eV on a centre and 1 point on a share nine times in ten, but another choice of orbitals often changes a share by 10 to 60% of itself, and typically moves a centre by 0.1 eV, or by 0.3 for an early metal's d and 0.7 for a metal's p."}, "notes": ["Our DFT code projects the states on free atoms' orbitals, made orthogonal by Löwdin's method, and our own script averages over energy, so counts and shares are approximate.", "A shell's centre is the mean energy of the middle 80% of its filled states, over all its element's atoms, and its marks are the means around their 10% and 90% points. Its count includes its share of the bonds, so a formally empty shell has one too.", "In our tests against measurement (in arXiv:1505.05245 and arXiv:2007.11150), r²SCAN put the d states of Zn and Cd 1.6 to 3.2 eV too high.", "Energies are from the Fermi level, and states are counted down to −12 eV, or −17 for Zn 3d, Ga 4s and Ga 4p. A shell may have gaps between its marks, so its centre is a mean and needn't be a level. Weight in a distant band can pull a mark far out, and the centre too.", "Densities of states are of both spins, and are converged to about 5%, except beside narrow peaks and in dips. Those at the Fermi level are averaged over about 0.1 eV, so beside a steep edge they take in its tail.", "The rest of the states lies in shells that aren't named, such as most elements' outer s, or in no orbital, as between the atoms. Most metals' empty p shells aren't projected on, so their neighbours' counts and shares take in part of that weight.", "These states are calculated without spin–orbit coupling, which would split Pt 5d."], "structure": {"cell": {"a": 3.902, "c": 7.801}, "sites": [["Pt", "1a", 0, 0, 0], ["Pt", "1b", 0, 0, 0.5], ["Pt", "4i", 0, 0.5, 0.25], ["Zn", "1c", 0.5, 0.5, 0], ["Ga", "1d", 0.5, 0.5, 0.5]], "relaxed_in": "r²SCAN", "starting_structure": "a calculated one from the Alexandria database"}, "values": {"filled_shells": {"Pt 5d": {"electrons_per_atom": 9.0, "centre_eV": -3.38, "lower_mark_eV": -6.0, "upper_mark_eV": -1.0}, "Zn 3d": {"electrons_per_atom": 10.0, "centre_eV": -7.02, "lower_mark_eV": -7.4, "upper_mark_eV": -5.7}, "Ga 4s": {"electrons_per_atom": 1.3, "centre_eV": -6.78, "lower_mark_eV": -9.8, "upper_mark_eV": -0.4}, "Ga 4p": {"electrons_per_atom": 2.2, "centre_eV": -4.97, "lower_mark_eV": -7.9, "upper_mark_eV": -1.6}}, "states_at_the_fermi_level_per_eV_per_atom": 0.75, "mean_states_per_eV_per_atom_in_ranges_from_the_fermi_level": {"−1.5 to 0 eV": 0.92, "−0.3 to 0 eV": 0.69, "0 to 0.3 eV": 0.72, "0 to 1.5 eV": 0.29}, "shares_at_the_fermi_level_percent": {"Pt 5d": 82, "Ga 4s": 3, "Ga 4p": 2, "the rest": 12}, "states_at_the_fermi_level_per_eV_per_atom_of_its_element": {"Pt 5d": 0.82, "Zn 3d": 0.014, "Ga 4s": 0.2, "Ga 4p": 0.12}}, "ground_state": {"method": "r²SCAN", "program": "our DFT code", "energy_above_hull_meV_per_atom": 15, "magnetic_order": "none"}, "notes_on_the_results": {"notes": ["Within 1.5 eV of the Fermi level the density of states, per eV and atom and averaged over about 0.1 eV, is highest (1.66) at the lower end of that range. Within 1.5 eV of the Fermi level it is lowest (0.054) at +0.95 eV."]}, "run_times": {"this_property": ["Our DFT code, r²SCAN single point with density of states (8 atoms, 405 k-points, 2,601-point k-mesh for the density of states): 16 s on 16 vCPUs (AMD EPYC)."]}}